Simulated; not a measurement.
{"formula": "LiMg2Pt5", "space_group": "I4/mmm", "property": "optical response and colour of a metal", "method": {"name": "r²SCAN", "program": "dft", "known_error": "In our tests on 21 metals, its reflectance near 633 nm missed the measured one by 4 percentage points in the median, but by 19 to 28 in copper, TiN and AuAl₂, and in an earlier test by 38 in VN."}, "notes": ["The spectrum is that of independent particles, without local fields or spin–orbit coupling. The free electrons' damping isn't calculated, but taken as 0.1 eV. The transitions between bands are smeared by 0.1 eV, and their lifetimes, which would smooth peaks and dips, are left out.", "A reflectance is a flat surface's at normal incidence, and the colour is that of its mirror reflection in daylight. They and ε are means over polarisations. The film is free-standing and has that mean ε, and the sunlight is AM1.5G. The sphere is far smaller than the wavelength, and a value for a range is a mean over photon energy.", "The lowest plasmon is taken as the first energy at which ε₁ rises through zero with an ε₂ under 2, or under 5 if that zero is sharp. The strongest peak of energy loss can lie far higher. Over 8 eV ε₁ often grazes zero, so the plasmon can be many eV wide, and another zero could have counted. Its energy hasn't been tested against measurement."], "values": {"unscreened_plasma_energy_of_free_electrons_eV": 5.91, "least_unscreened_plasma_energy_over_polarisations_eV": 5.22, "polarisation_of_plasmon_and_onset": "across c", "lowest_plasmon_eV": 19.24, "interband_onset_eV": null, "reflectance_percent": {"450 nm": 56, "550 nm": 57, "633 nm": 57, "650 nm": 59}, "permittivity_at_633_nm": {"ε1": -4.7, "ε2": 17}, "interband_ε2": {"0.5 eV": 60, "0.75 eV": 33, "1 eV": 29, "1.25 eV": 27, "1.5 eV": 21, "2 eV": 17, "3 eV": 12, "5 eV": 5.6}, "plasmonic_quality_−ε1/ε2_at_633_nm": 0.27, "colour_CIELAB": {"L*": 80, "a*": -1, "b*": 0, "C*": 1}, "sunlight_absorbed_by_an_opaque_piece_percent": 34, "daylight_through_a_10_nm_film_percent": 24, "width_of_hyperbolic_range_eV": 0.0, "absorption_of_a_small_sphere_in_water_um2_per_um3": {"400 to 700 nm": 17, "700 to 1350 nm": 4.9}, "mean_interband_ε2_from_800_to_2500_nm": 31}, "structure": {"cell": {"a": 5.59, "c": 7.627}, "sites": [["Li", "2a", 0, 0, 0], ["Mg", "4c", 0, 0.5, 0], ["Pt", "2b", 0, 0, 0.5], ["Pt", "8f", 0.25, 0.25, 0.25]], "relaxed_in": "r²SCAN", "starting_structure": "a calculated one from the Alexandria database"}, "ground_state": {"method": "r²SCAN", "program": "dft", "energy_above_hull_meV_per_atom": 0, "magnetic_order": "none"}, "notes_on_the_results": {"notes": ["The free electrons' plasma energy is 5.91 eV (6.2 across c and 5.2 along c). The plasmon is given for light polarised across c, where the crystal conducts best. That polarisation's ε₁ first rises through zero at 8.62 eV, but with an ε₂ of 2.7 that is too damped to count as a plasmon. With such a loss a zero counts only if its width is under a fifth of its energy, and this one's width is 7.25 eV. The lowest zero that is sharp, or has little loss, is the plasmon at 19.24 eV.", "For light polarised across c, the ε₂ of the transitions between bands is already over 1 at 0.3 eV, the lowest energy that is looked at, so no onset is given. A clear window, in which it stays under 1 just above the plasmon, is looked for only where the plasmon lies under 5 eV.", "The absorption of a small sphere of it in water has no strong, clear peak between 0.5 and 5 eV, but rises to 84 μm² per μm³ by 5 eV. The sphere's plasmon needs ε₁ near −3.5 and a small ε₂."]}, "run_times": {"this_property": ["r²SCAN single point with independent-particle optics (8 atoms, 8×8×8 k-mesh, 120 bands, k·p interpolation between the k-points): 81 s on 4 vCPUs (Intel Xeon)."]}}